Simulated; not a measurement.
{"material": "In₀.₃₁₂₅Al₀.₄₃₇₅Ga₀.₂₅N/GaN on GaN(0001)", "family": "junctions of wurtzite nitrides and oxides", "design": {"substrate": "GaN", "face": "0001", "first": "In0.3125Al0.4375Ga0.25N", "second": "GaN"}, "junction": "In₀.₃₁₂₅Al₀.₄₃₇₅Ga₀.₂₅N/GaN on GaN(0001)", "substrate": "GaN", "face": "0001", "method": "VASP 6.6.1, with our DFT code for larger cells. Each layer is strained to the substrate's lattice and relaxed in r²SCAN+rVV10. Its band edges are HSE06's, plus the shift that spin–orbit coupling gives the valence edge in r²SCAN. A superlattice of the two, relaxed in r²SCAN, lines them up. An alloy's conduction edge is the centre of its lowest unfolded valley. For the first layer, our DFT code then relaxed the small cell and several random ones of 256 atoms in r²SCAN+rVV10, under the same strain, and calculated their levels in HSE06. The random cells' mean edges take the place of the small cell's. They are lined up with that cell by the mean potential at their atoms. The two programs' energies are matched at the small cell's highest filled and lowest empty levels, and our DFT code's unfolded weights are scaled to match VASP's in the small cell. The superlattice, the spin–orbit shift and the structures that are shown are the small cell's.", "check_against_measurements": {"summary": "Against ten measured wurtzite junctions, all with GaN or ZnO as one side, changes in the barrier for holes were worse than predicting none. That comes from ScAlN on GaN, which missed a second-hand value (Jin et al., 2020, as quoted by Lonergan et al., 2026) by 0.79 eV. Our DFT code gives the same barrier within 0.01, and the cause is unchecked. Scandium was left out of these rules after that was seen. The other nine missed by 0.07 on average, where their measured barriers average only 0.11 and none is over 0.25, so they miss the bar too. Of four barriers for electrons, two came out at about half the measured value, and one at over twice it. Larger barriers are unchecked, and the gaps weren't scored.", "properties": {"barrier for electrons": {"bar": "missed, with only four measured junctions against the six needed, which were 0.18 eV off on barriers that average 0.33", "least_change_taken_as_resolved": "0.35 eV"}, "barrier for holes": {"bar": "missed, with an error in a change of 0.25 eV, or 0.09 without one junction with scandium, where predicting no change has 0.17 and the bar is half of that", "least_change_taken_as_resolved": "0.35 eV"}}, "failed": {"barrier for holes, counting one junction with scandium, which was then left out of the family": "an error in a change of 0.25 eV, against a bar of 0.09 and 0.17 for predicting no change"}}, "limits": "The atoms are at rest and the interfaces abrupt. Each layer is taken as coherent and uniform, whether or not it could be grown so. This method's gaps are mostly too small, by up to about 0.3 eV in cubic III–V compounds, 0.5 in cubic II–VI ones and 0.9 in ZnO, so it can close a narrow gap that is really open. On this polar face the layers' polarisation gives them fields. The barriers are the steps at the interfaces, without those. In the first layer, the small cell lines indium up in a chain, which tends to lift and split its top valence levels. That is why the edges are from larger cells. The splitting and the structures that are shown, the superlattice's too, have the chain, and aren't the random alloy's. The random cells' standard errors are only from the scatter between them, and their edges aren't known to have converged with their size. In the first layer, the highest level of some random cells is a tail state with little of Γ's weight, and their band itself lies lower. The line-up is the mean over two cuts of the alloy's cell, of which the first is shown. The check against measurements was made without the larger cells, so it doesn't test that step.", "definition": "A barrier is the step in energy that a carrier meets in passing from the first layer into the second, as the mean of the superlattice's two interfaces. For electrons it is the second layer's conduction edge less the first's, and for holes the first layer's valence edge less the second's.", "barriers_eV": {"HSE06": {"electrons": 0.416, "holes": -0.007}, "HSE06 with spin–orbit coupling": {"electrons": 0.416, "holes": -0.007}}, "alignment_as_calculated": "of type II, with electrons in the first layer and holes in the second, whose edges lie 2.81 eV apart, though its smaller barrier is near enough to zero for the method's error to change the type", "fields_along_0001_in_the_superlattices_layers_MV_per_cm": [-1.3, 1.5], "first_layer": {"material": "In0.3125Al0.4375Ga0.25N", "cell": "one special quasirandom structure of 32 atoms, and 6 random cells of 256 for its edges", "unstrained_a_by_Vegards_law_A": 3.26, "mean_strain_in_plane_percent": -2.39, "strain_along_growth_axis_percent": 1.69, "mean_tensile_stress_in_plane_GPa": -9.6, "mean_bond_lengths_A": {"Al–N": 1.898, "Ga–N": 1.949, "In–N": 2.095}, "band_gap_eV": {"HSE06": 2.815, "HSE06 with spin–orbit coupling": 2.813}, "standard_errors_of_the_random_cells_mean_eV": {"valence_edge": 0.017, "conduction_edge": 0.004, "gap": 0.021}, "small_cells_HSE06_valleys_above_its_own_conduction_edge_eV": {"Γ": [0.0], "U": [2.12, 2.19, 2.15], "K": [2.74], "M": [3.11, 3.13, 3.16]}, "small_cells_r2SCAN_splitting_of_top_two_valence_bands_by_strain_and_its_low_symmetry_eV": 0.108, "small_cells_own_highest_level_above_the_valence_edge_eV": 0.118, "structure_before_relaxing": {"cell_A": [[6.364, 0.0, 0.0], [-3.182, 5.511, 0.0], [0.0, 0.0, 10.664]], "symbols": ["In", "N", "Al", "N", "Ga", "N", "Al", "N", "Al", "N", "In", "N", "Ga", "N", "Al", "N", "Ga", "N", "Al", "N", "In", "N", "In", "N", "Al", "N", "Ga", "N", "In", "N", "Al", "N"], "positions_A": [[0.0, 1.837, 1.333], [0.0, 1.837, 3.332], [1.591, 0.919, 3.999], [1.591, 0.919, 0.666], [0.0, 1.837, 6.665], [0.0, 1.837, 8.664], [1.591, 0.919, 9.331], [1.591, 0.919, 5.998], [-1.591, 4.593, 1.333], [-1.591, 4.593, 3.332], [0.0, 3.674, 3.999], [0.0, 3.674, 0.666], [-1.591, 4.593, 6.665], [-1.591, 4.593, 8.664], [0.0, 3.674, 9.331], [0.0, 3.674, 5.998], [3.182, 1.837, 1.333], [3.182, 1.837, 3.332], [4.773, 0.919, 3.999], [4.773, 0.919, 0.666], [3.182, 1.837, 6.665], [3.182, 1.837, 8.664], [4.773, 0.919, 9.331], [4.773, 0.919, 5.998], [1.591, 4.593, 1.333], [1.591, 4.593, 3.332], [3.182, 3.674, 3.999], [3.182, 3.674, 0.666], [1.591, 4.593, 6.665], [1.591, 4.593, 8.664], [3.182, 3.674, 9.331], [3.182, 3.674, 5.998]]}, "structure_after_relaxing": {"cell_A": [[6.364, 0.0, 0.0], [-3.182, 5.511, 0.0], [0.0, 0.0, 10.688]], "symbols": ["In", "N", "Al", "N", "Ga", "N", "Al", "N", "Al", "N", "In", "N", "Ga", "N", "Al", "N", "Ga", "N", "Al", "N", "In", "N", "In", "N", "Al", "N", "Ga", "N", "In", "N", "Al", "N"], "positions_A": [[0.045, 1.85, 1.381], [0.011, 1.711, 3.471], [1.573, 0.882, 3.996], [1.682, 0.833, 0.545], [0.014, 1.801, 6.668], [0.125, 1.899, 8.668], [1.594, 0.919, 9.353], [1.513, 0.83, 5.905], [-1.59, 4.612, 1.259], [-1.67, 4.705, 3.151], [-0.037, 3.713, 4.05], [-0.007, 3.809, 0.594], [-1.618, 4.595, 6.74], [-1.615, 4.59, 8.754], [-0.005, 3.676, 9.362], [-0.094, 3.627, 6.151], [3.146, 1.829, 1.38], [3.158, 1.789, 3.376], [4.781, 0.897, 3.951], [4.676, 0.842, 0.838], [3.18, 1.846, 6.662], [3.054, 1.932, 8.786], [4.772, 0.942, 9.442], [4.868, 0.951, 5.84], [1.582, 4.581, 1.326], [1.657, 4.661, 3.224], [3.199, 3.703, 3.892], [3.18, 3.703, 0.684], [1.645, 4.587, 6.745], [1.606, 4.452, 8.849], [3.18, 3.674, 9.451], [3.306, 3.742, 5.824]]}}, "second_layer": {"material": "GaN", "cell": "four atoms", "unstrained_a_by_Vegards_law_A": 3.182, "mean_strain_in_plane_percent": 0.0, "strain_along_growth_axis_percent": -0.0, "mean_tensile_stress_in_plane_GPa": 0.0, "mean_bond_lengths_A": {"Ga–N": 1.947}, "band_gap_eV": {"HSE06": 3.224, "HSE06 with spin–orbit coupling": 3.223}, "HSE06_valleys_above_conduction_edge_eV": {"Γ": [-0.0], "U": [2.18, 2.18, 2.18], "K": [3.11], "M": [3.15, 3.15, 3.15]}, "r2SCAN_splitting_of_top_two_valence_bands_eV": 0.004, "structure_before_relaxing": {"cell_A": [[3.182, 0.0, 0.0], [-1.591, 2.756, 0.0], [0.0, 0.0, 5.181]], "symbols": ["Ga", "N", "Ga", "N"], "positions_A": [[0.0, 1.837, 1.295], [0.0, 1.837, 3.238], [1.591, 0.919, 3.886], [1.591, 0.919, 0.648]]}, "structure_after_relaxing": {"cell_A": [[3.182, 0.0, 0.0], [-1.591, 2.756, 0.0], [0.0, 0.0, 5.181]], "symbols": ["Ga", "N", "Ga", "N"], "positions_A": [[0.0, 1.837, 1.291], [0.0, 1.837, 3.243], [1.591, 0.919, 3.881], [1.591, 0.919, 0.652]]}}, "superlattice_before_relaxing": {"cell_A": [[6.364, 0.0, 0.0], [-3.182, 5.511, 0.0], [0.0, 0.0, 31.575]], "symbols": ["In", "N", "Al", "N", "Ga", "N", "Al", "N", "Al", "N", "In", "N", "Ga", "N", "Al", "N", "Ga", "N", "Al", "N", "In", "N", "In", "N", "Al", "N", "Ga", "N", "In", "N", "Al", "N", "In", "N", "Al", "N", "Al", "N", "In", "N", "Ga", "N", "Al", "N", "Al", "N", "Ga", "N", "Ga", "N", "Ga", "N", "Ga", "N", "Ga", "N", "Ga", "N", "Ga", "N", "Ga", "N", "Ga", "N", "Ga", "N", "Ga", "N", "Ga", "N", "Ga", "N", "Ga", "N", "Ga", "N", "Ga", "N", "Ga", "N", "Ga", "N", "Ga", "N", "Ga", "N", "Ga", "N", "Ga", "N", "Ga", "N", "Ga", "N", "Ga", "N"], "positions_A": [[0.045, 1.85, 1.381], [0.011, 1.711, 3.471], [1.573, 0.882, 3.996], [1.682, 0.833, 0.545], [0.014, 1.801, 6.668], [0.125, 1.899, 8.668], [1.594, 0.919, 9.353], [1.513, 0.83, 5.905], [-1.59, 4.612, 1.259], [-1.67, 4.705, 3.151], [-0.037, 3.713, 4.05], [-0.007, 3.809, 0.594], [-1.618, 4.595, 6.74], [-1.615, 4.59, 8.754], [-0.005, 3.676, 9.362], [-0.094, 3.627, 6.151], [3.146, 1.829, 1.38], [3.158, 1.789, 3.376], [4.781, 0.897, 3.951], [4.676, 0.842, 0.838], [3.18, 1.846, 6.662], [3.054, 1.932, 8.786], [4.772, 0.942, 9.442], [4.868, 0.951, 5.84], [1.582, 4.581, 1.326], [1.657, 4.661, 3.224], [3.199, 3.703, 3.892], [3.18, 3.703, 0.684], [1.645, 4.587, 6.745], [1.606, 4.452, 8.849], [3.18, 3.674, 9.451], [3.306, 3.742, 5.824], [0.045, 1.85, 12.069], [0.011, 1.711, 14.159], [1.573, 0.882, 14.684], [1.682, 0.833, 11.233], [-1.59, 4.612, 11.947], [-1.67, 4.705, 13.839], [-0.037, 3.713, 14.738], [-0.007, 3.809, 11.282], [3.146, 1.829, 12.068], [3.158, 1.789, 14.064], [4.781, 0.897, 14.639], [4.676, 0.842, 11.526], [1.582, 4.581, 12.014], [1.657, 4.661, 13.912], [3.199, 3.703, 14.581], [3.18, 3.703, 11.372], [0.0, 1.837, 17.323], [-0.0, 1.837, 19.275], [1.591, 0.919, 19.913], [1.591, 0.919, 16.684], [0.0, 1.837, 22.504], [-0.0, 1.837, 24.456], [1.591, 0.919, 25.094], [1.591, 0.919, 21.865], [0.0, 1.837, 27.684], [-0.0, 1.837, 29.636], [1.591, 0.919, 30.275], [1.591, 0.919, 27.046], [-1.591, 4.593, 17.323], [-1.591, 4.593, 19.275], [-0.0, 3.674, 19.913], [0.0, 3.674, 16.684], [-1.591, 4.593, 22.504], [-1.591, 4.593, 24.456], [-0.0, 3.674, 25.094], [0.0, 3.674, 21.865], [-1.591, 4.593, 27.684], [-1.591, 4.593, 29.636], [-0.0, 3.674, 30.275], [0.0, 3.674, 27.046], [3.182, 1.837, 17.323], [3.182, 1.837, 19.275], [4.773, 0.919, 19.913], [4.773, 0.919, 16.684], [3.182, 1.837, 22.504], [3.182, 1.837, 24.456], [4.773, 0.919, 25.094], [4.773, 0.919, 21.865], [3.182, 1.837, 27.684], [3.182, 1.837, 29.636], [4.773, 0.919, 30.275], [4.773, 0.919, 27.046], [1.591, 4.593, 17.323], [1.591, 4.593, 19.275], [3.182, 3.674, 19.913], [3.182, 3.674, 16.684], [1.591, 4.593, 22.504], [1.591, 4.593, 24.456], [3.182, 3.674, 25.094], [3.182, 3.674, 21.865], [1.591, 4.593, 27.684], [1.591, 4.593, 29.636], [3.182, 3.674, 30.275], [3.182, 3.674, 27.046]]}, "superlattice_after_relaxing": {"cell_A": [[6.364, 0.0, 0.0], [-3.182, 5.511, 0.0], [0.0, 0.0, 31.575]], "symbols": ["In", "N", "Al", "N", "Ga", "N", "Al", "N", "Al", "N", "In", "N", "Ga", "N", "Al", "N", "Ga", "N", "Al", "N", "In", "N", "In", "N", "Al", "N", "Ga", "N", "In", "N", "Al", "N", "In", "N", "Al", "N", "Al", "N", "In", "N", "Ga", "N", "Al", "N", "Al", "N", "Ga", "N", "Ga", "N", "Ga", "N", "Ga", "N", "Ga", "N", "Ga", "N", "Ga", "N", "Ga", "N", "Ga", "N", "Ga", "N", "Ga", "N", "Ga", "N", "Ga", "N", "Ga", "N", "Ga", "N", "Ga", "N", "Ga", "N", "Ga", "N", "Ga", "N", "Ga", "N", "Ga", "N", "Ga", "N", "Ga", "N", "Ga", "N", "Ga", "N"], "positions_A": [[0.013, 1.845, 1.347], [0.018, 1.732, 3.453], [1.586, 0.909, 3.982], [1.7, 0.851, 0.626], [0.022, 1.821, 6.669], [0.128, 1.907, 8.678], [1.593, 0.921, 9.363], [1.518, 0.851, 5.899], [-1.582, 4.63, 1.298], [-1.66, 4.723, 3.18], [-0.009, 3.735, 4.03], [0.011, 3.838, 0.689], [-1.613, 4.611, 6.73], [-1.614, 4.595, 8.756], [-0.007, 3.68, 9.373], [-0.088, 3.645, 6.141], [3.188, 1.837, 1.356], [3.187, 1.808, 3.365], [4.799, 0.93, 3.971], [4.682, 0.85, 0.641], [3.181, 1.862, 6.668], [3.052, 1.934, 8.797], [4.775, 0.948, 9.442], [4.875, 0.971, 5.857], [1.599, 4.628, 1.316], [1.678, 4.715, 3.215], [3.207, 3.726, 3.89], [3.188, 3.724, 0.728], [1.646, 4.602, 6.752], [1.604, 4.456, 8.859], [3.18, 3.677, 9.452], [3.304, 3.756, 5.828], [0.033, 1.839, 12.088], [-0.009, 1.685, 14.189], [1.579, 0.88, 14.688], [1.673, 0.825, 11.251], [-1.601, 4.603, 11.968], [-1.694, 4.686, 13.875], [-0.028, 3.702, 14.718], [-0.015, 3.802, 11.302], [3.143, 1.827, 12.066], [3.152, 1.781, 14.06], [4.752, 0.874, 14.657], [4.67, 0.836, 11.527], [1.581, 4.576, 12.014], [1.66, 4.652, 13.91], [3.171, 3.678, 14.624], [3.177, 3.7, 11.375], [-0.011, 1.773, 17.284], [-0.006, 1.798, 19.246], [1.588, 0.901, 19.904], [1.592, 0.87, 16.593], [-0.005, 1.827, 22.498], [-0.002, 1.835, 24.452], [1.587, 0.917, 25.101], [1.589, 0.909, 21.856], [0.001, 1.849, 27.711], [0.003, 1.859, 29.679], [1.616, 0.929, 30.274], [1.589, 0.927, 27.058], [-1.619, 4.576, 17.334], [-1.608, 4.576, 19.276], [-0.004, 3.646, 19.878], [-0.01, 3.649, 16.821], [-1.592, 4.581, 22.495], [-1.591, 4.591, 24.45], [-0.002, 3.672, 25.099], [-0.004, 3.659, 21.841], [-1.592, 4.597, 27.694], [-1.593, 4.601, 29.643], [0.006, 3.714, 30.305], [0.002, 3.68, 27.053], [3.175, 1.806, 17.26], [3.177, 1.815, 19.229], [4.766, 0.9, 19.904], [4.752, 0.873, 16.576], [3.177, 1.824, 22.508], [3.18, 1.833, 24.459], [4.774, 0.917, 25.101], [4.766, 0.908, 21.856], [3.184, 1.853, 27.687], [3.188, 1.867, 29.635], [4.758, 0.927, 30.283], [4.777, 0.927, 27.056], [1.604, 4.578, 17.323], [1.598, 4.576, 19.269], [3.176, 3.646, 19.912], [3.178, 3.655, 16.608], [1.583, 4.58, 22.496], [1.587, 4.591, 24.451], [3.181, 3.674, 25.091], [3.177, 3.658, 21.862], [1.596, 4.598, 27.693], [1.603, 4.602, 29.643], [3.186, 3.688, 30.32], [3.183, 3.684, 27.04]]}, "run_times": ["r²SCAN+rVV10 relaxation of the 32-atom cell in our DFT code (32 atoms): 24 s on 16 vCPUs (Intel Xeon).", "HSE06 levels of the 32-atom cell in our DFT code (32 atoms): 32 s on 16 vCPUs (Intel Xeon).", "r²SCAN+rVV10 relaxation of a random cell of 256 atoms in our DFT code, 6 runs (256 atoms): 121 to 434 s each on 32 vCPUs (AMD EPYC, Intel Xeon).", "HSE06 levels of a random cell of 256 atoms in our DFT code, 6 runs (256 atoms): 116 to 326 s each on 32 vCPUs (AMD EPYC, Intel Xeon)."]}